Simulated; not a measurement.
{"formula": "CoPt6Ge", "space_group": "Fmmm", "property": "magnetocrystalline anisotropy and orbital moments", "method": {"name": "r²SCAN with spin–orbit coupling, in the projected form, by second variation, summed by tetrahedra", "program": "dft", "known_error": "On 20 ferromagnetic metals in our tests, given their measured structures and orders, it had the measured easy direction for 16 and the anisotropy constant within a factor of two for 10, but another order can reverse its sign. r²SCAN has no unique form for spins that can tilt. On 60 random magnets with small cells, in the DFT code but with smearing, older PAW data and coarser k-meshes, the spin–orbit part in its multicollinear form, which we trust less, differed from the projected form's by a median of 21%, and had the other sign for 6. In the projected form, second variation came within 10% of self-consistent runs for 56 of the 58 of those that had both."}, "notes": ["In the calculated order, spins are opposed in all of the Co–Co pairs at 4.51 Å and in none at 5.46 Å. The real crystal's pattern can be another.", "With so heavy an element, second variation can be a third off a self-consistent result.", "The anisotropy is for 0 K, and includes the dipolar energy. We haven't tested the orbital moments against measurements.", "An element's sites are numbered as they come in the structure.", "The remaining notes are on the crystal's structure and ground state.", "r²SCAN puts the magnetic metals Cr, Fe and Co too low in energy beside many of their compounds, so one that has been made can seem unstable, most of all where that element is among its competing phases.", "r²SCAN can give a metal moments that are too large, or that the real one lacks, and can choose the wrong order."], "structure": {"cell": {"a": 5.462, "b": 7.179, "c": 12.111}, "sites": [["Co", "4a", 0, 0, 0], ["Pt", "8i", 0, 0, 0.2474], ["Pt", "16j", 0.25, 0.25, 0.1154], ["Ge", "4b", 0, 0, 0.5]], "relaxed_in": "r²SCAN", "starting_structure": "a calculated one from the Alexandria database"}, "values": {"anisotropy_constant_MJ_per_m3": 0.46, "anisotropy_energy_meV_per_magnetic_atom": 0.34, "easy_axis": "b", "hard_axis": "a", "direction_is_clear_of_the_k_point_error": true, "orbital_moments_μB": {"spins along b": {"Co": 0.075, "Pt1": 0.034}, "spins along c": {"Co": 0.03, "Pt1": 0.037}}}, "ground_state": {"method": "r²SCAN", "program": "dft", "energy_above_hull_meV_per_atom": 112, "magnetic_order": "antiferromagnetic"}, "notes_on_the_results": {"notes": ["Spin–orbit coupling is added to the collinear state by second variation. In r²SCAN the spin moments within atomic spheres are Co ±2.10, Pt1 ±0.10 μB.", "The easiest direction is b. Spins along c cost 0.338 meV per magnetic atom more, and along a, the hardest, 1.239. The barrier between the first two is K = 0.46 MJ/m³, to within about 0.07 from the k-points and how they are summed.", "In meV per magnetic atom, the energy along c less that along b is made of +0.399 from spin–orbit coupling in second variation with smearing, −0.053 from removing the smearing and −0.008 from the dipolar fields between the atoms (without a sample's shape). Half the change in each element's spin–orbit energy is Co +0.493, Pt −0.836, Ge +0.012. That splits what two elements cause together equally between them, and would add up to the first part if second order were exact. Here the shares add up to −0.332, which is far from it, so they are at best a rough guide to which element causes the anisotropy.", "Orbital moments are means over a site's atoms, projected on orthogonalised (Löwdin) atomic orbitals, in second variation, and positive where parallel to the atom's spin.", "The dipolar part is summed over the spin density of the run without spin–orbit coupling. It leaves out each atom's field on itself, taking an atom to be all the points that lie nearest to it.", "In its projected form, r²SCAN sees the spin density only along the direction that is being tested, so a tilt of the spins away from that direction has no exchange field.", "By the DFT code's own check, second variation's spin–orbit part may be off even in sign, through terms of higher order in the coupling or too coarse a k-mesh.", "The finest k-mesh has 5,103 points. The directions' energies are summed on it by tetrahedra, which have no smearing but converge more slowly with the k-mesh. The density, the spin and orbital moments and the elements' shares have a Gaussian smearing of 0.1 eV. The PAW data and the cutoff, of 627 eV, are the defaults of the DFT code."]}, "run_times": {"this_property": ["r²SCAN single point (16 atoms, 189 k-points, spin-polarised): 36 s on 8 vCPUs (Intel Xeon).", "NumPy and SciPy, dipolar sum over the spin density: 6 s on 8 vCPUs (Intel Xeon).", "r²SCAN single point with force-theorem magnetic anisotropy, continued from the converged state, 2 runs (16 atoms, 189 k-points, spin-polarised): 6.9 min (1,512-point k-mesh for the non-self-consistent bands) and 14 min (5,103-point k-mesh for the non-self-consistent bands) on 8 vCPUs (Intel Xeon).", "Together these used 2.9 vCPU-hours."]}}